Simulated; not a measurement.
{"formula": "InSbSe2", "space_group": "R-3m", "property": "band gap", "method": {"name": "HSE06, without phonons or spin–orbit coupling, but for the values that name the coupling", "program": "dft", "known_error": "In our tests HSE06 closed several narrow gaps, of up to 0.3 eV, and an optical one of 0.75 eV. A zero can also be false where the real crystal has a lower symmetry."}, "notes": ["The calculation keeps the crystal's symmetry, so it could miss a gap that needs orbitals or charges to order, or atoms to pair."], "values": {"band_gap_eV": 0.0, "band_gap_with_spin_orbit_eV": 0.0}, "structure": {"cell": {"a": 4.182, "c": 21.112}, "sites": [["In", "3a", 0, 0, 0], ["Sb", "3b", 0, 0, 0.5], ["Se", "6c", 0, 0, 0.2445]], "relaxed_in": "r²SCAN+rVV10", "starting_structure": "a calculated one from the Alexandria database"}, "ground_state": {"method": "r²SCAN+rVV10", "program": "dft", "energy_above_hull_meV_per_atom": 162, "band_gap_eV": 0.0, "band_gap_with_spin_orbit_eV": 0.0, "magnetic_order": "none"}, "notes_on_the_results": {"notes": ["The valence and conduction bands overlap, by at least 0.20 eV.", "When HSE06 is made self-consistent with spin–orbit coupling, any gap is still under 0.05 eV."]}, "run_times": {"this_property": ["HSE06 single point with band energies (4 atoms, 196 k-points, bands at 12 k-points): 17 s on 16 vCPUs (AMD EPYC).", "HSE06+SOC single point with band energies (4 atoms, 196 k-points, bands at 3 k-points): 81 s on 16 vCPUs (AMD EPYC 9R45).", "Together these used 26 vCPU-minutes."]}}